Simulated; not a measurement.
{"formula": "Zr2NiIr2CuAl2", "space_group": "P-4m2", "property": "magnetic ground state among collinear orders", "method": {"name": "r²SCAN", "program": "dft", "known_error": "On metals of V to Ni other than oxides and halides in our tests, it told rightly whether a magnet has a net moment or is an antiferromagnet in 82 of 96, made strong magnets' net moments 14% too large on average, and gave moments to 13 of 22 that have no magnetic order. Its competing phases and elements may have used any of our builds. Put on one zero, their energies agreed within 0.13 meV per atom in nine of ten, but about one magnetic run in fifty ended in another state."}, "notes": ["The moments are spins alone, and a site's is that within a sphere whose radius is about 0.4 of its atom's shortest bond.", "The values with spin–orbit coupling rest on a further run, with no atom moved and the spins started along c. All the others leave it out.", "Plain r²SCAN's moments in the antiferromagnetic metals that we tested were about right where the measured ones are large, but 1 to 2 μB too high where those are about 2 μB or less. Plain r²SCAN also gives moments, small or large, to many metals that have no magnetic order."], "caution": "Some of these results are doubtful; see the notes after them.", "values": {"magnetic_order": "antiferromagnetic", "kind_of_order_is_decided_in_this_method": true, "net_moment_μB_per_formula_unit": 0.0, "site_moments_μB": {"Ni": [0.75, -0.75]}, "with_spin_orbit": {"sizes_of_spin_moments_μB": {"Ni": 0.75}}, "without_it_on_the_same_k_points": {"sizes_of_spin_moments_μB": {"Ni": 0.75}}, "list_of_orders": [{"order": "the ground state's order (spins opposed in half of the Ni–Ni pairs at 4.43 Å and all at 6.26 Å)", "energy_meV_per_magnetic_atom": -87}, {"order": "spins opposed in half of the Ni–Ni pairs at 4.43 Å and 2/3 at 6.26 Å", "energy_meV_per_magnetic_atom": -29}, {"order": "spins opposed in none of the Ni–Ni pairs at 4.43 Å and 1/3 at 6.26 Å (0.3 μB on Ni)", "energy_meV_per_magnetic_atom": -3.3}, {"order": "spins opposed in all of the Ni–Ni pairs at 4.43 Å and 1/3 at 6.26 Å (0.3 μB on Ni)", "energy_meV_per_magnetic_atom": -3.1}, {"order": "no moments", "energy_meV_per_magnetic_atom": 0}]}, "structure": {"cell": {"a": 4.426, "c": 6.272}, "sites": [["Zr", "2g", 0, 0.5, 0.2487], ["Ni", "1a", 0, 0, 0], ["Ir", "1b", 0.5, 0.5, 0], ["Ir", "1d", 0, 0, 0.5], ["Cu", "1c", 0.5, 0.5, 0.5], ["Al", "2g", 0, 0.5, 0.7509]], "relaxed_in": "r²SCAN", "starting_structure": "a calculated one from the Open Quantum Materials Database"}, "ground_state": {"method": "r²SCAN", "program": "dft", "energy_above_hull_meV_per_atom": 48}, "notes_on_the_results": {"notes": ["By their coarse meshes of k-points, the list's energies can be several meV off.", "Spins are opposed in half of the Ni–Ni pairs at 4.43 Å and in all at 6.26 Å. The spins form alternating (101) layers, 3.6 Å apart. Only some starts reach its moments, and DFT often gives such a metal moments that the real one lacks, so this one's may not be real.", "This is the lowest state found from nine collinear starts. The list's distances and energies, per Ni, are from rougher runs with fewer k-points, on the structure relaxed from parallel spins. With the two compared states relaxed and with the full k-points, this state lies 86 meV per Ni below the state without moments."]}}